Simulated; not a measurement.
{"formula": "ScRhSn", "space_group": "P-62m", "property": "relaxed structure and formation energy", "method": {"name": "r²SCAN", "program": "dft", "known_error": "On alloys and other crystals with few anions or none in our tests, it missed measured formation enthalpies by 0.05 eV per atom and volumes by 1.5% on average. Its competing phases and elements may have used one too. Put on one zero, their energies agreed within 0.13 meV per atom in nine of ten, but about one magnetic run in fifty ended in another state."}, "notes": ["A learned potential took the relaxation's first steps, and DFT finished it. No distortion of lower symmetry was looked for, except any that an order of spins or orbitals brings, so the crystal may be unstable against one.", "The values with spin–orbit coupling rest on a further run, with no atom moved. All the others leave it out.", "The hull is built from a list of measured and predicted phases of these elements, in the same method. Most of those were relaxed by a learned potential and then loosely by DFT, which in a few left the potential's cell as it was.", "In our tests the cohesive energies of 22 transition metals missed by 0.4 eV per atom on average, and a compound carries its elements' errors in proportion.", "The states at the Fermi level are averaged over about 0.1 eV.", "A label such as Rh1 counts that element's sites, in the structure's order.", "The formation energy is relative to hcp Sc (ferromagnetic in r²SCAN, unlike the real metal; the moments lower that metal by about 40 meV per Sc atom), fcc Rh and grey Sn.", "r²SCAN puts grey tin, the reference for Sn, about 0.1 eV per atom too far below white tin, the metal (against the real difference in Mehl et al., arXiv:2010.07168). So a metal's formation energy can be about 0.1 eV too high for each Sn atom, as our fit to measured intermetallics also finds, with a wide scatter. That changes its energy above the hull only where elemental Sn is a competing phase."], "structure": {"cell": {"a": 7.545, "c": 3.406}, "sites": [["Sc", "3f", 0.3933, 0, 0], ["Rh", "1a", 0, 0, 0], ["Rh", "2d", "1/3", "2/3", 0.5], ["Sn", "3g", 0.7228, 0, 0.5]], "relaxed_in": "r²SCAN", "before_relaxation": {"source": "a calculated one from the Alexandria database", "space_group": "P-62m", "cell": {"a": 7.561, "c": 3.452}, "sites": [["Sc", "3f", 0.3944, 0, 0], ["Rh", "1a", 0, 0, 0], ["Rh", "2d", "1/3", "2/3", 0.5], ["Sn", "3g", 0.7239, 0, 0.5]]}}, "values": {"formation_energy_eV_per_atom": -0.904, "energy_above_hull_meV_per_atom": 0, "cohesive_energy_eV_per_atom": 5.15, "band_gap_eV": 0.0, "states_at_fermi_level_per_eV_per_atom": 0.52, "unenhanced_sommerfeld_coefficient_mJ_per_K2_per_mol_of_atoms": 1.24, "density_g_per_cm3": 7.91, "volume_Å3_per_atom": 18.65, "magnetic_order": "none", "formation_energy_with_spin_orbit_eV_per_atom": -0.902, "band_gap_with_spin_orbit_eV": 0.0, "states_at_fermi_level_with_spin_orbit_per_eV_per_atom": 0.54, "dimensions_of_bonding": 3, "is_polar": false, "nearest_neighbours_Å": {"Rh–Sn": 2.7, "Sc–Rh": 2.88}, "neighbours": {"Sc": "5 Rh (4 at 2.88 and 1 at 2.97 Å), 6 Sn (2 at 3.01 and 4 at 3.14 Å) and 2 Sc at 3.41 Å", "Rh1": "6 Sn at 2.70 Å and 3 Sc at 2.97 Å", "Rh2": "3 Sn at 2.75 Å, 6 Sc at 2.88 Å and 2 Rh at 3.41 Å", "Sn": "4 Rh (2 at 2.70 and 2 at 2.75 Å), 6 Sc (2 at 3.01 and 4 at 3.14 Å) and 2 Sn at 3.41 Å"}, "lowest_mixture_of_other_formulas": [{"formula": "Sc2Rh3Sn2", "space_group": "R3m", "share_of_atoms": 0.778, "formation_energy_eV_per_atom": -0.962, "structure_is_by_analogy": true}, {"formula": "ScSn", "space_group": "I4_1/amd", "share_of_atoms": 0.222, "formation_energy_eV_per_atom": -0.695, "structure_is_by_analogy": true}], "energy_above_that_mixture_meV_per_atom": -2}, "notes_on_the_results": {"notes": ["Learned potentials relaxed some other structures of this formula and put them higher, and DFT didn't calculate them. The nearest is in space group Pnma, and is estimated to lie about 60 meV per atom higher.", "The relaxed crystal is itself among the listed phases, one built by analogy with a form of LuRhSn.", "No lower state came from starting with parallel or opposed spins."]}, "run_times": {"relaxation_and_ground_state": ["The learned potential PET-MAD, first guess at the structure, which DFT may not use (9 atoms): 15 s on 4 vCPUs (AMD EPYC).", "r²SCAN single point, 10 runs: from 14 s (9 atoms, 250 k-points, light settings) to 47 s (18 atoms, 5×5×5 k-mesh, spin-polarised, light settings) on 4 vCPUs (AMD EPYC), summing to 4.5 min.", "r²SCAN single point (18 atoms, 180 k-points, spin-polarised, light settings): 43 s on 16 vCPUs (AMD EPYC).", "r²SCAN relaxation (9 atoms, 275 k-points, 5 steps): 29 s on 4 vCPUs (AMD EPYC).", "r²SCAN relaxation (9 atoms, 686 k-points, 5 steps): 14 s on 16 vCPUs (AMD EPYC).", "r²SCAN single point with band energies (9 atoms, 324 k-points, bands at 140 k-points): 14 s on 16 vCPUs (AMD EPYC).", "r²SCAN single point with density of states (9 atoms, 144 k-points, 1,152-point k-mesh for the density of states): 22 s on 4 vCPUs (AMD EPYC).", "r²SCAN+SOC single point with density of states (9 atoms, 144 k-points, 1,152-point k-mesh for the density of states): 33 s on 16 vCPUs (AMD EPYC).", "Together these used 50 vCPU-minutes."]}}